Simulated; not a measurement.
{"formula": "Ba2InPaO6", "space_group": "Fm-3m", "property": "lattice thermal conductivity", "of": {"temperature_K": 300}, "method": {"name": "harmonic phonons by finite displacements in r²SCAN", "program": "Our DFT code for the forces and phonopy 4.13 for the interpolation, with our own scripts for the force constants and sums", "known_error": "In our tests of r²SCAN, 11 of 136 crystals with a measured structure had an imaginary mode, and in 7 crystals whose lowest mode was at 20i to 73i cm⁻¹, VASP's lay within 9 cm⁻¹ of it."}, "notes": ["The vibrations are calculated without spin–orbit coupling, which can shift them with such heavy atoms.", "The remaining notes are on the crystal's structure and ground state.", "Few compounds of Pa have been made, so a missing competing phase is likelier than usual.", "Where empty 5f levels set the gap, that in r²SCAN can be far narrower than a hybrid functional's, and we haven't tested it against measurement.", "With spin–orbit coupling a gap in r²SCAN is usually too narrow, so it needn't be nearer the real one than the gap without."], "caution": "Some of these results are doubtful; see the notes after them.", "values": {"conductivity_W_per_m_K": null}, "structure": {"cell": {"a": 8.638}, "sites": [["Ba", "8c", 0.25, 0.25, 0.25], ["In", "4a", 0, 0, 0], ["Pa", "4b", 0.5, 0.5, 0.5], ["O", "24e", 0.2499, 0, 0]], "relaxed_in": "r²SCAN", "starting_structure": "a calculated one from the Alexandria database"}, "ground_state": {"method": "r²SCAN", "program": "our DFT code", "energy_above_hull_meV_per_atom": 0, "magnetic_order": "none"}, "notes_on_the_results": {"notes": ["No conductivity was calculated, since the Boltzmann equation needs every phonon to be real.", "There are imaginary modes at 5 of the 8 wavevectors that were calculated. The lowest calculated mode is 116i cm⁻¹ at Γ. It has 100% of its kinetic energy on O. O moves furthest. So the crystal would distort at 0 K, unless zero-point motion prevents it. Heat can make such a structure stable, which harmonic phonons can't show."]}, "run_times": {"this_property": ["Our DFT code, r²SCAN single point, 13 runs: from 5 s (10 atoms, 4×4×4 k-mesh) to 18 s (20 atoms, 32 k-points) on 4 vCPUs (AMD EPYC), summing to 3.0 min.", "Our DFT code, r²SCAN single point, 25 runs (40 atoms, 16 k-points): 10 to 40 s each on 16 vCPUs, summing to 8.6 min.", "Our DFT code, r²SCAN DFPT permittivity and Born charges with their ground state (10 atoms, 4×4×4 k-mesh): 20 s on 4 vCPUs (AMD EPYC).", "phonopy, phonon spectrum and thermal properties from given force constants (10 atoms): 2 s on 4 vCPUs (AMD EPYC).", "phonopy, phonon density of states from given force constants (10 atoms): 3 s on 4 vCPUs (AMD EPYC).", "Together these used 2.5 vCPU-hours."]}}